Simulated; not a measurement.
{"formula": "V3MnRh4", "space_group": "Pmc2_1", "property": "orbital make-up of the electronic states", "method": {"name": "r²SCAN, with Löwdin's projections of the states", "program": "our DFT code", "known_error": "In our tests on 61 crystals, our DFT code and VASP agreed within 0.05 eV on a centre and 1 point on a share nine times in ten, but another choice of orbitals often changes a share by 10 to 60% of itself, and typically moves a centre by 0.1 eV, or by 0.3 for an early metal's d and 0.7 for a metal's p."}, "notes": ["Our DFT code projects the states on free atoms' orbitals, made orthogonal by Löwdin's method, and our own script averages over energy, so counts and shares are approximate.", "A shell's centre is the mean energy of the middle 80% of its filled states, over all its element's atoms, and its marks are the means around their 10% and 90% points. Its count includes its share of the bonds, so a formally empty shell has one too.", "Energies are from the Fermi level, and states are counted down to −12 eV, or −17 for V 3d. A shell may have gaps between its marks, so its centre is a mean and needn't be a level. Weight in a distant band can pull a mark far out, and the centre too.", "Densities of states are of both spins, and are converged to about 5%, except beside narrow peaks and in dips. Those at the Fermi level are averaged over about 0.1 eV, so beside a steep edge they take in its tail.", "The rest of the states lies in shells that aren't named, such as most elements' outer s, or in no orbital, as between the atoms. Most metals' empty p shells aren't projected on, so their neighbours' counts and shares take in part of that weight.", "The remaining notes are on the crystal's structure and ground state.", "r²SCAN can give a metal moments that are too large, or that the real one lacks, and can choose the wrong order."], "structure": {"cell": {"a": 5.639, "b": 4.414, "c": 8.757}, "sites": [["V", "2a", 0, 0.0589, 0], ["V", "2a", 0, 0.4381, 0.2158], ["V", "2b", 0.5, 0.0624, 0.0031], ["Mn", "2b", 0.5, 0.4335, 0.2116], ["Rh", "4c", 0.2461, 0.0744, 0.7477], ["Rh", "4c", 0.2462, 0.4333, 0.4635]], "relaxed_in": "r²SCAN", "starting_structure": "a calculated one from the Alexandria database"}, "values": {"filled_shells": {"V 3d": {"electrons_per_atom": 3.8, "centre_eV": -2.33, "lower_mark_eV": -4.8, "upper_mark_eV": -0.5}, "Mn 3d": {"electrons_per_atom": 5.6, "centre_eV": -2.79, "lower_mark_eV": -4.8, "upper_mark_eV": -0.8}, "Rh 4d": {"electrons_per_atom": 8.3, "centre_eV": -3.26, "lower_mark_eV": -5.0, "upper_mark_eV": -1.3}}, "states_at_the_fermi_level_per_eV_per_atom": 0.64, "mean_states_per_eV_per_atom_in_ranges_from_the_fermi_level": {"−1.5 to 0 eV": 0.9, "−0.3 to 0 eV": 0.59, "0 to 0.3 eV": 0.56, "0 to 1.5 eV": 1.2}, "shares_at_the_fermi_level_percent": {"V 3d": 54, "Rh 4d": 26, "Mn 3d": 7, "the rest": 14}, "states_at_the_fermi_level_per_eV_per_atom_of_its_element": {"V 3d": 0.92, "Mn 3d": 0.36, "Rh 4d": 0.33}}, "ground_state": {"method": "r²SCAN", "program": "our DFT code", "energy_above_hull_meV_per_atom": 25, "magnetic_order": "ferrimagnetic"}, "notes_on_the_results": {"notes": ["Within 1.5 eV of the Fermi level the density of states, per eV and atom and averaged over about 0.1 eV, is highest (1.48) at +0.65 eV. Within 1.5 eV of the Fermi level it is lowest (0.53) at +0.15 eV.", "The remaining notes are on the crystal's structure and ground state.", "The crystal's relaxation began in space group Pmma with 16 atoms in the primitive cell, and didn't keep that symmetry."]}, "run_times": {"this_property": ["Our DFT code, r²SCAN single point with density of states (32 atoms, 112 k-points, 768-point k-mesh for the density of states, spin-polarised): 23 min on 16 vCPUs (Intel Xeon)."]}}